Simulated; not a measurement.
{"formula": "K2Co3F8", "space_group": "C2/m", "property": "orbital make-up of the electronic states", "method": {"name": "r²SCAN+U (U = 2.3 eV on Co), with Löwdin's projections of the states", "program": "our DFT code", "known_error": "In our tests on eleven compounds of Cr to Ni, VASP's U, which acts on other orbitals than our DFT code's, gave the d states 1 to 9 points more of the valence edge, in one made the lowest empty state another band's, and moved the d states' centre up by up to 0.4 eV and the anion's p down by up to 0.6 in the five where those were compared, while another choice of orbitals often changes a share by 10 to 60% of itself."}, "notes": ["Our DFT code projects the states on free atoms' orbitals, made orthogonal by Löwdin's method, and our own script averages over energy, so counts and shares are approximate.", "A shell's centre is the mean energy of the middle 80% of its filled states, over all its element's atoms, and its marks are the means around their 10% and 90% points. Its count includes its share of the bonds, so a formally empty shell has one too.", "What a shell has below the lowest energy that is counted, as in the 2s bands of N, O and F, is left out, so its count can be short.", "Energies are from the valence-band top, and states are counted down to −12 eV, or −17 for K 3p. A shell may have gaps between its marks, so its centre is a mean and needn't be a level. Weight in a distant band can pull a mark far out, and the centre too.", "The U lowers the filled states of the shell that it acts on and raises the empty ones, so these figures depend on its size.", "The shares of the highest filled and the lowest empty state are means over any states that are degenerate with them. Those within 0.3 eV can differ, since a flatter band nearby can outweigh that state.", "The rest of the states lies in shells that aren't named, such as most elements' outer s, or in no orbital, as between the atoms. Most metals' empty p shells aren't projected on, so their neighbours' counts and shares take in part of that weight.", "The remaining notes are on the crystal's structure and ground state.", "In our tests on five chlorides and bromides, the gap in r²SCAN with a U was up to 1.5 eV too narrow. We have tested no fluoride, whose gap may be several eV too narrow.", "r²SCAN+U can choose the wrong magnetic order, or give one to a crystal that really has none."], "caution": "The crystal's structure or ground state is in some doubt; see the notes after the results.", "values": {"filled_shells": {"K 3p": {"electrons_per_atom": 6.0, "centre_eV": -11.62, "lower_mark_eV": -11.7, "upper_mark_eV": -11.5}, "Co 3d": {"electrons_per_atom": 7.1, "centre_eV": -2.32, "lower_mark_eV": -5.4, "upper_mark_eV": -0.3}, "F 2p": {"electrons_per_atom": 5.8, "centre_eV": -3.91, "lower_mark_eV": -5.5, "upper_mark_eV": -2.0}}, "shares_within_0.3_eV_of_the_valence_band_top_percent": {"Co 3d": 85, "F 2p": 14, "the rest": 1}, "shares_within_0.3_eV_of_the_conduction_band_bottom_percent": {"Co 3d": 96, "F 2p": 3, "the rest": 1}, "shares_of_the_highest_filled_state_percent": {"Co 3d": 79, "F 2p": 21, "the rest": 1}, "shares_of_the_lowest_empty_state_percent": {"Co 3d": 95, "F 2p": 4, "the rest": 1}, "other_spins_edge_below_the_valence_band_top_eV": 0.68, "other_spins_edge_above_the_conduction_band_bottom_eV": 0.28, "top_and_bottom_have_opposite_spins": false}, "structure": {"cell": {"a": 12.31, "b": 6.361, "c": 5.391, "beta": 108.96}, "sites": [["K", "4i", 0.2759, 0, 0.8299], ["Co", "2a", 0, 0, 0], ["Co", "4h", 0, 0.2561, 0.5], ["F", "4i", 0.0906, 0, 0.4065], ["F", "4i", 0.3988, 0, 0.5288], ["F", "8j", 0.0924, 0.2197, 0.8849]], "relaxed_in": "r²SCAN+U (U = 2.3 eV on Co)", "starting_structure": "a calculated one from the Alexandria database"}, "ground_state": {"method": "r²SCAN+U", "program": "our DFT code", "energy_above_hull_meV_per_atom": 54, "magnetic_order": "ferromagnetic", "kind_of_order_is_decided_in_this_method": false}, "notes_on_the_results": {"notes": ["The highest energy at which K 3p holds most of the states is −11.50 eV, and the next band begins 5.50 eV above that.", "The remaining notes are on the crystal's structure and ground state.", "The magnetic order is undecided, since the lowest states are too close to rank with confidence.", "The electrons with a U may settle in several states, and this is the lowest that a search found in this cell."]}, "run_times": {"this_property": ["Our DFT code, r²SCAN+U single point with density of states (13 atoms, 5×5×5 k-mesh, 1,100-point k-mesh for the density of states, spin-polarised): 84 s on 16 vCPUs (Intel Xeon)."]}}